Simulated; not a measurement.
{"formula": "YMo0.25Mn0.75B4", "space_group": "Pbam", "property": "random alloy", "of": {"alloy": "YMo1-xMnxB4", "x": 0.75}, "method": {"name": "r²SCAN on a special quasirandom cell of 96 atoms, at 0 K and without the entropy of mixing", "program": "The DFT code, and icet 4.0 for the arrangement", "known_error": "We have no test on such alloys, and in our tests on eight alloys of two metals, the mixing energy missed the measured or fitted one by 17 meV per atom on average, and by 48 in Cu–Au."}, "notes": ["In our tests two codes' mixing energies differed by up to 1.3 meV per atom, which here would be 0.04 eV in the interaction parameter.", "In our tests on metals, r²SCAN made strong magnets' moments 14% too large on average, and gave moments to many that have no magnetic order, which can also shift a mixing energy.", "The cell holds only 4 Mo atoms, so it is a rough stand-in for a random alloy.", "The distances are means over each shared site's 11 nearest atoms."], "values": {"mixing_energy_meV_per_atom": 17.8, "interaction_parameter_eV_per_shared_site": 0.569, "formation_energy_eV_per_atom": -0.643, "net_spin_moment_μB_per_atom": null, "mean_sizes_of_spin_moments_in_atomic_spheres_μB": {"Mn": 2.2}, "density_g_per_cm3": 5.49, "volume_Å3_per_atom": 9.95, "volume_above_vegards_law_percent": 0.2, "mean_nearest_neighbour_distances_Å": {"Mo–Mn": 2.5, "Mo–B": 2.33, "Mn–Mn": 2.55, "Mn–B": 2.3}}, "structure": {"cell": {"a": 5.968, "b": 11.556, "c": 3.464}, "sites": [["Y", "4g", 0.127, 0.1508, 0], [{"Mo": 0.25, "Mn": 0.75}, "4g", 0.1316, 0.4145, 0], ["B", "4h", 0.0243, 0.6917, 0.5], ["B", "4h", 0.113, 0.5468, 0.5], ["B", "4h", 0.1361, 0.9681, 0.5], ["B", "4h", 0.215, 0.8146, 0.5]], "relaxed_in": "r²SCAN", "starting_structure": "one between the relaxed YMoB4 and YMnB4, both begun in the structure of YMoB4, which is a measured one from the Crystallography Open Database"}, "ground_state": {"method": "r²SCAN", "program": "dft", "energy_above_hull_meV_per_atom": 18}, "notes_on_the_results": {"notes": ["The cell has no gap in r²SCAN, so HSE06 wasn't run.", "The mixing energy takes the end members on the cell's own k-points, and would be 17.8 meV per atom with them on their usual meshes. In our tests on small cells of metals, the k-points left errors of up to 4 meV per atom in the mixing energy.", "The cell's spins were started in the antiferromagnetic order that was found for YMnB4. No other start was tried, so a lower state may exist, and a real alloy's spins may be disordered. The mixing energy is taken from each end member's own lowest state, which for YMoB4 has no moments.", "The cell's net moment of 0.04 μB per atom doesn't count as a value, since it depends on how this one arrangement shares the atoms between the two directions of spin.", "The structure is the supercell's average, in YMoB4's symmetry, and the atoms lie up to 0.06 Å from its sites. A learned potential took the relaxation's first steps, and DFT finished it.", "The formation energy is relative to hcp Y (ferromagnetic in r²SCAN, unlike the real metal; the moments lower that metal by about 40 meV per Y atom), antiferromagnetic δ-Mn (lower in r²SCAN than its usual form), bcc Mo and α-rhombohedral B."]}, "run_times": {"this_property": ["r²SCAN single point, 5 runs (24 atoms): from 9 s (162 k-points) to 30 s (192 k-points) on 4 vCPUs, summing to 98 s.", "r²SCAN relaxation, 2 runs (24 atoms): 12 s (72 k-points, 6 steps) and 22 s (64 k-points, 7 steps) on 4 vCPUs.", "r²SCAN single point with band energies, 3 runs (24 atoms, 135 k-points): from 16 s (bands at 7 k-points) to 47 s (bands at 128 k-points) on 4 vCPUs (Intel Xeon 6975P-C), summing to 80 s.", "The learned potential PET-OMat, first guess at the structure, which DFT may not use (24 atoms): 12 s on 4 vCPUs (AMD EPYC).", "r²SCAN single point, 2 runs (24 atoms): 14 s (162 k-points, light settings) and 17 s (48 k-points, spin-polarised) on 4 vCPUs (AMD EPYC).", "r²SCAN single point, 29 runs: from 9 s (24 atoms, 112 k-points, spin-polarised, light settings) to 6.9 min (96 atoms, 112 k-points, spin-polarised) on 16 vCPUs (AMD EPYC), summing to 19 min.", "r²SCAN relaxation, 6 runs: from 13 s (24 atoms, 180 k-points, 6 steps) to 7.0 min (96 atoms, 48 k-points, spin-polarised, 6 steps) on 16 vCPUs (AMD EPYC), summing to 9.7 min.", "r²SCAN single point with band energies (48 atoms, 240 k-points, bands at 159 k-points, spin-polarised): 2.4 min on 16 vCPUs (AMD EPYC).", "The learned potential PET-OMat, relaxations of the shaken end members, with the choice of their supercell (96 atoms): 53 s on 4 vCPUs (AMD EPYC).", "icet and the learned potential PET-OMat, search for a special quasirandom structure, and its relaxation to start DFT from (96 atoms): 49 s on 4 vCPUs (AMD EPYC).", "Together these used 8.7 vCPU-hours.", "Its runs, timed or not, include those on its pure end members."]}}